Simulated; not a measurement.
{"formula": "SrLaAgS3", "space_group": "P2_1/m", "property": "spin–orbit splittings at the band edges", "method": {"name": "r²SCAN with spin–orbit coupling", "program": "dft", "known_error": "In our tests on 11 semiconductors with no atom heavier than tellurium, r²SCAN's split-off energies were typically 5% under the measured ones (in Carrier and Wei, arXiv:cond-mat/0403409), while its gaps are usually too narrow, and its spin splittings have had only one test against measurement (Sakano et al., arXiv:1205.3005)."}, "notes": ["The bands, and so the gap, were made self-consistent with spin–orbit coupling, with no atom moved.", "The crystal has an inversion, which with time reversal keeps every level twofold, so no band's spins are split.", "Coordinates of k are in the reciprocal axes of the conventional cell.", "The remaining notes are on the crystal's structure and ground state.", "r²SCAN+rVV10 puts Cu's and Ag's filled d levels too high, so such a compound's gap is typically 0.6 to 1.1 eV too narrow, and can close."], "caution": "The crystal's structure or ground state is in some doubt; see the notes after the results.", "structure": {"cell": {"a": 7.306, "b": 4.17, "c": 9.42, "beta": 96.38}, "sites": [["Ag", "2e", 0.0733, 0.25, 0.0972], ["Sr", "2e", 0.3201, 0.25, 0.8259], ["La", "2e", 0.7577, 0.25, 0.6014], ["S", "2e", -0.0375, 0.25, 0.341], ["S", "2e", 0.4981, 0.25, 0.346], ["S", "2e", 0.7297, 0.25, 0.941]], "relaxed_in": "r²SCAN+rVV10", "starting_structure": "a calculated one from the Open Quantum Materials Database"}, "values": {"r²SCAN_gap_without_the_coupling_eV": 1.8, "r²SCAN_gap_with_the_coupling_eV": 1.79, "valence_top_at": "Γ", "conduction_bottom_at": "zone-boundary point k = (0, 0, 0.5)", "valence_spin_splitting_meV": 0, "valence_spin_splitting_coefficient_α_eV_Å": 0, "conduction_spin_splitting_meV": 0, "conduction_spin_splitting_coefficient_α_eV_Å": 0}, "ground_state": {"method": "r²SCAN+rVV10", "program": "dft", "energy_above_hull_meV_per_atom": 36, "magnetic_order": "none"}, "notes_on_the_results": {"notes": ["Without the coupling, neither edge is a threefold level that lies clear of the other bands, so no split-off energy is given.", "The remaining notes are on the crystal's structure and ground state.", "The crystal's relaxation moved far from the starting structure."]}, "run_times": {"this_property": ["r²SCAN single point, 2 runs (12 atoms): 8 s (36 k-points) and 17 s (140 k-points) on 4 vCPUs (AMD EPYC).", "r²SCAN single point with band energies (12 atoms, 36 k-points, bands at 96 k-points): 11 s on 16 vCPUs (AMD EPYC).", "r²SCAN single point with band energies (12 atoms, 36 k-points, bands at 10 k-points): 9 s on 4 vCPUs (AMD EPYC).", "r²SCAN+SOC single point with band energies (12 atoms, 36 k-points, with a search for the band edges over many further k-points): 15 s on 16 vCPUs (Intel Xeon).", "Together these used 9.2 vCPU-minutes."]}}